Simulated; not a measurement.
{"formula": "Zr2VMn3", "space_group": "R-3m", "property": "optical response and colour of a metal", "method": {"name": "r²SCAN", "program": "dft", "known_error": "In our tests on 21 metals, its reflectance near 633 nm missed the measured one by 4 percentage points in the median, but by 19 to 28 in copper, TiN and AuAl₂, and in an earlier test by 38 in VN."}, "notes": ["The spectrum is that of independent particles, without local fields or spin–orbit coupling. The free electrons' damping isn't calculated, but taken as 0.1 eV. The transitions between bands are smeared by 0.1 eV, and their lifetimes, which would smooth peaks and dips, are left out.", "A reflectance is a flat surface's at normal incidence, and the colour is that of its mirror reflection in daylight. They and ε are means over polarisations. The film is free-standing and has that mean ε, and the sunlight is AM1.5G. The sphere is far smaller than the wavelength, and a value for a range is a mean over photon energy.", "These are the figures of the magnetic order that is given, and can change much with that order. The plasma energy and colour can be far off if the moments are false.", "The lowest plasmon is taken as the first energy at which ε₁ rises through zero with an ε₂ under 2, or under 5 if that zero is sharp. The strongest peak of energy loss can lie far higher. Over 8 eV ε₁ often grazes zero, so the plasmon can be many eV wide, and another zero could have counted. Its energy hasn't been tested against measurement.", "The remaining notes are on the crystal's structure and ground state.", "r²SCAN can give a metal moments that are too large, or that the real one lacks, and can choose the wrong order.", "r²SCAN's large moments on Mn made several metals' volumes over 5% too large in our tests."], "values": {"unscreened_plasma_energy_of_free_electrons_eV": 2.52, "least_unscreened_plasma_energy_over_polarisations_eV": 2.21, "polarisation_of_plasmon_and_onset": "across c", "lowest_plasmon_eV": 17.75, "interband_onset_eV": null, "reflectance_percent": {"450 nm": 55, "550 nm": 53, "633 nm": 53, "650 nm": 53}, "permittivity_at_633_nm": {"ε1": 4.4, "ε2": 23}, "interband_ε2": {"0.5 eV": 67, "0.75 eV": 43, "1 eV": 33, "1.25 eV": 29, "1.5 eV": 25, "2 eV": 22, "3 eV": 16, "5 eV": 9.8}, "colour_CIELAB": {"L*": 78, "a*": 0, "b*": -1, "C*": 2}, "sunlight_absorbed_by_an_opaque_piece_percent": 44, "daylight_through_a_10_nm_film_percent": 20, "width_of_hyperbolic_range_eV": 0.0, "absorption_of_a_small_sphere_in_water_um2_per_um3": {"400 to 700 nm": 13, "700 to 1350 nm": 4.9}, "mean_interband_ε2_from_800_to_2500_nm": 37}, "structure": {"cell": {"a": 5.32, "c": 12.245}, "sites": [["Zr", "6c", 0, 0, 0.3766], ["V", "3a", 0, 0, 0], ["Mn", "9d", 0.5, 0, 0.5]], "relaxed_in": "r²SCAN", "starting_structure": "a calculated one from the Alexandria database"}, "ground_state": {"method": "r²SCAN", "program": "dft", "energy_above_hull_meV_per_atom": 0, "magnetic_order": "ferrimagnetic"}, "notes_on_the_results": {"notes": ["The free electrons' plasma energy is 2.52 eV (2.7 across c and 2.2 along c). The plasmon is given for light polarised across c, where the crystal conducts best. That polarisation's ε₁ first rises through zero at 0.83 eV, but with an ε₂ of 35 that is too damped to count as a plasmon. The lowest zero that is sharp, or has little loss, is the plasmon at 17.75 eV.", "For light polarised across c, the ε₂ of the transitions between bands is already over 1 at 0.3 eV, the lowest energy that is looked at, so no onset is given. A clear window, in which it stays under 1 just above the plasmon, is looked for only where the plasmon lies under 5 eV.", "At 633 nm, depending on the polarisation, it reflects 55% across c and 49% along c, a contrast of 7 points by the unrounded values.", "The absorption of a small sphere of it in water has no strong, clear peak between 0.5 and 5 eV, but rises to 53 μm² per μm³ by 5 eV. The sphere's plasmon needs ε₁ near −3.5 and a small ε₂.", "From 2.40 eV to 3.05 eV, ε₁ is negative for one polarisation and positive for another, and that is the widest of several such stretches. But to count as hyperbolic it has to be larger in size than ε₂ in both, and no such range is 0.05 eV wide. Within that stretch it comes nearest at 2.69 eV, where ε is −3.4 + 18i across c and 4.7 + 24i along c."]}, "run_times": {"this_property": ["r²SCAN single point with independent-particle optics (6 atoms, 1,024 k-points, 61 empty bands, k·p interpolation between the k-points, spin-polarised): 67 min on 4 vCPUs (AMD EPYC)."]}}